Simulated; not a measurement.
{"formula": "Ba2Sr", "space_group": "Immm", "property": "plasma frequency and Fermi velocity", "method": {"name": "r²SCAN", "program": "The DFT code and BoltzTraP2 26.3.1", "known_error": "In our tests on 28 metals, its plasma frequencies missed the measured ones by 13% in the median and were mostly too high, most of all in the magnets Fe and FeSn, at 1.7 and 2.6 times the measured."}, "notes": ["BoltzTraP2 interpolated the bands from 3306 irreducible k-points. The sums over the Fermi surface are at 300 K, without spin–orbit coupling. The plasma frequency is Drude's, unscreened. All electrons are taken to have one mean free path λ, which isn't calculated. Correlations that make electrons heavier are left out.", "These are the figures of the magnetic order that is given, and can change much with that order."], "caution": "The crystal's structure or ground state is in some doubt; see the notes after the results.", "values": {"plasma_frequency_eV": 2.01, "rms_fermi_velocity_1e5_m_per_s": 3.48, "resistivity_times_mean_free_path_1e-16_ohm_m2": 44.2, "lowest_plasma_frequency_eV": 1.83, "highest_plasma_frequency_eV": 2.14, "resistivity_times_mean_free_path_along_best_axis_1e-16_ohm_m2": 38.8, "resistivity_times_mean_free_path_along_worst_axis_1e-16_ohm_m2": 55.0}, "structure": {"cell": {"a": 4.309, "b": 6.823, "c": 12.968}, "sites": [["Ba", "4i", 0, 0, 0.3328], ["Sr", "2a", 0, 0, 0]], "relaxed_in": "r²SCAN", "starting_structure": "a calculated one from the Alexandria database"}, "ground_state": {"method": "r²SCAN", "program": "dft", "energy_above_hull_meV_per_atom": 22, "magnetic_order": "ferromagnetic", "kind_of_order_is_decided_in_this_method": false}, "notes_on_the_results": {"notes": ["The plasma frequency is 2.14 eV along a, 2.05 along b and 1.83 along c, with a root mean square of 2.01.", "The resistivity times λ is 38.8 × 10⁻¹⁶ Ω m² along a, 41.7 along b and 55.0 along c, with a harmonic mean of 44.2.", "The mean plasma frequency is 1.67 eV for the majority spin and 1.12 eV for the minority spin, which add in squares. In these sums the two spins have 0.61 and 0.20 states per eV and atom, with root-mean-square velocities of 3.34 and 3.88 × 10⁵ m/s. With one relaxation time, the current's spin polarisation is 38%, in favour of the majority spin.", "The remaining notes are on the crystal's structure and ground state.", "The magnetic order is undecided, since a rougher run with opposed spins, which are slight within the atomic spheres, ended near or below parallel spins and wasn't followed up. DFT often gives a metal weak moments that the real one lacks, so this one's may not be real."]}, "run_times": {"this_property": ["r²SCAN single point with band energies, 10 runs (3 atoms, 1,152 k-points, spin-polarised): from 32 s (bands at 320 k-points) to 59 s (bands at 454 k-points) on 16 vCPUs, summing to 7.4 min.", "BoltzTraP2, band interpolation and Boltzmann transport, 4 runs (3 atoms, 9 bands): from 3 s (77 irreducible k-points) to 9 s (1,178 irreducible k-points) on 4 vCPUs (AMD EPYC), summing to 20 s.", "BoltzTraP2, band interpolation and Boltzmann transport (3 atoms, 9 bands, 3,306 irreducible k-points): 37 s on 32 vCPUs (AMD EPYC).", "Together these used 2.3 vCPU-hours."]}}